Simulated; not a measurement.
{"formula": "CaZnSn", "space_group": "P6_3mc", "property": "Seebeck coefficient against doping and temperature", "of": {"carriers": "electrons"}, "method": {"name": "Boltzmann equation at a constant relaxation time, on r²SCAN's bands with spin–orbit coupling", "program": "The DFT code and BoltzTraP2 26.3.1", "known_error": "In our tests on six undoped semimetals at 300 K, it had the wrong sign in four, and missed the measured coefficients by 9 to 177 μV/K. In later tests with the DFT code on ScAs and WSi₂, whose bands overlap by over 1 eV, it had the right signs, and missed their small coefficients by up to 7 μV/K. Our only test on a doped crystal whose bands overlap by over 0.1 eV in r²SCAN was Cu₃SbSe₄, which is really a semiconductor, and there it missed measured coefficients by up to 340 μV/K."}, "notes": ["BoltzTraP2 interpolated the bands from 654 k-points that symmetry leaves distinct, and misses further points near the edges by about 2 meV.", "Each mass is that of one parabolic band with as many electrons and the same conductivity or Seebeck coefficient. Those are of the electrons alone, and count the undoped crystal's own among them.", "The values without an axis are for grains of all orientations side by side.", "While one sign of carrier conducts, the coefficient depends on how the relaxation time changes with energy, and not on its length. The second set of values has scattering in proportion to the density of states, which in doped crystals missed measurements by more, nearly always falling short, and sometimes had the wrong sign. Among undoped semimetals it had the measured sign in CoSi, NbP, NbAs, TaAs and ScAs, but on r²SCAN's bands not in Fe₂VAl.", "Doping only moves the Fermi level in the static crystal's bands, which is crude at 10²¹ per cm³. Phonon drag and polarons are left out, and whether the crystal can be so doped or so heated isn't calculated."], "caution": "Some of these results are doubtful; see the notes after them.", "values": {"net_doping_per_cm3": [1e+18, 1e+19, 1e+20, 1e+21], "seebeck_coefficient_microvolt_per_K": {"300 K": [-17, -17, -19, -25], "600 K": [-30, -30, -35, -45], "900 K": [-37, -38, -44, -61]}, "seebeck_coefficient_with_scattering_by_density_of_states_microvolt_per_K": {"300 K": [-2, -2, -3, -9], "600 K": [6, 6, 2, -14], "900 K": [13, 12, 9, -13]}, "seebeck_coefficient_by_axis_microvolt_per_K": {"a": {"300 K": [-23, -23, -24, -26], "600 K": [-42, -42, -45, -48], "900 K": [-54, -54, -59, -66]}, "c": {"300 K": [8, 8, 6, -15], "600 K": [17, 17, 13, -24], "900 K": [26, 25, 20, -27]}}, "conductivity_over_relaxation_time_1e18_per_ohm_m_s": {"300 K": [54, 54, 57, 100], "600 K": [56, 56, 60, 100], "900 K": [60, 60, 63, 100]}, "conductivity_over_relaxation_time_by_axis_1e18_per_ohm_m_s": {"a": {"300 K": [64, 65, 70, 140], "600 K": [67, 68, 73, 140], "900 K": [72, 72, 77, 140]}, "c": {"300 K": [33, 32, 32, 33], "600 K": [34, 34, 33, 35], "900 K": [37, 36, 36, 37]}}, "undoped_seebeck_coefficient_microvolt_per_K": {"300 K": -17, "600 K": -30, "900 K": -37}, "undoped_seebeck_coefficient_with_scattering_by_density_of_states_microvolt_per_K": {"300 K": -2, "600 K": 6, "900 K": 13}, "undoped_seebeck_coefficient_by_axis_microvolt_per_K": {"a": {"300 K": -23, "600 K": -42, "900 K": -53}, "c": {"300 K": 8, "600 K": 17, "900 K": 26}}, "undoped_conductivity_over_relaxation_time_1e18_per_ohm_m_s": {"300 K": 54, "600 K": 56, "900 K": 60}, "undoped_conductivity_over_relaxation_time_by_axis_1e18_per_ohm_m_s": {"a": {"300 K": 64, "600 K": 67, "900 K": 72}, "c": {"300 K": 33, "600 K": 34, "900 K": 37}}, "undoped_carriers_of_each_sign_per_cm3": {"300 K": 2.6e+20, "600 K": 2.8e+20, "900 K": 3.2e+20}, "fermi_level_above_the_conduction_band_bottom_eV": {"300 K": [0.17, 0.17, 0.2, 0.38], "600 K": [0.16, 0.17, 0.19, 0.38], "900 K": [0.15, 0.15, 0.18, 0.37]}, "conductivity_mass_in_electron_masses": {"300 K": [0.27, 0.28, 0.28, 0.33], "600 K": [0.29, 0.29, 0.29, 0.34], "900 K": [0.3, 0.3, 0.31, 0.35]}, "seebeck_mass_in_electron_masses": {"300 K": [0.84, 0.84, 0.85, 1.1], "600 K": [0.88, 0.89, 0.9, 1.1], "900 K": [0.94, 0.94, 0.95, 1.1]}, "highest_power_factor_over_relaxation_time_1e10_W_per_m_K2_s": {"300 K": 6.3, "600 K": 21, "900 K": 39}, "doping_at_that_power_factor_per_cm3": {"300 K": 1e+21, "600 K": 1e+21, "900 K": 1e+21}, "seebeck_coefficient_at_that_power_factor_microvolt_per_K": {"300 K": -25, "600 K": -45, "900 K": -61}, "overlap_of_these_bands_eV": 0.63}, "structure": {"cell": {"a": 4.644, "c": 7.579}, "sites": [["Ca", "2a", 0, 0, 0], ["Zn", "2b", "1/3", "2/3", 0.1882], ["Sn", "2b", "1/3", "2/3", 0.7802]], "relaxed_in": "r²SCAN", "starting_structure": "a measured one from the Crystallography Open Database"}, "ground_state": {"method": "r²SCAN", "program": "dft", "energy_above_hull_meV_per_atom": 0, "magnetic_order": "none"}, "notes_on_the_results": {"notes": ["The undoped crystal's own electrons and holes change the coefficient by 10 μV/K or more up to 10²⁰ per cm³ at 300 K, up to 10²¹ at 600 K and up to 10²¹ at 900 K, and the second set's often at heavier doping and lower temperature too. Those values hang on the overlap, and on giving electrons and holes the same relaxation time. r²SCAN can close a real gap.", "The bands have an overlap of 0.63 eV, against an overlap of 0.62 eV without spin–orbit coupling. A narrow gap or an overlap can change much with the method, and these results with it.", "Within 0.3 eV of their bottom, the conduction bands have minima at M (3 valleys). Valleys with a barrier of under 15 meV between them count as one.", "If the real crystal has a gap, even HSE06 may leave it too narrow or closed, since the structure was relaxed without one, which can move the bonds that set it.", "The undoped values hang on the overlap, and the coefficient above all on the assumption that electrons and holes have the same relaxation time. At 600 and 900 K the two sets disagree even in its sign, so the bands alone don't settle it.", "The highest power factor is sought among the dopings of 10¹⁷ to 10²¹ per cm³ that give the coefficient the carriers' own sign, and leave the Fermi level within 0.5 eV of the overlap. At 300, 600 and 900 K it is still rising at one of those limits. At 300, 600 and 900 K its coefficient is under 100 μV/K in size, so the carriers' own conduction of heat would leave a poor thermoelectric."]}, "run_times": {"this_property": ["r²SCAN+SOC single point with band energies, 4 runs (6 atoms, 486 k-points): from 15 s (bands at 30 k-points) to 71 s (bands at 246 k-points) on 16 vCPUs (AMD EPYC), summing to 2.9 min.", "BoltzTraP2, band interpolation and Boltzmann transport (6 atoms, 20 bands, 654 irreducible k-points): 36 s on 4 vCPUs (Intel Xeon).", "BoltzTraP2, band interpolation and search for valleys (6 atoms, 20 bands, 654 irreducible k-points): 29 s on 4 vCPUs (Intel Xeon).", "Together these used 51 vCPU-minutes."]}}